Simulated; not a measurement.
{"formula": "Sc12Co6Bi", "space_group": "Im-3", "property": "Bader charges", "method": {"name": "r²SCAN, with Bader's analysis of the density", "program": "our DFT code", "known_error": "In our tests on over 100 crystals, our DFT code's and VASP's mean charges of an element differed by 0.01 e in the median, and by about 0.3 e at most, in perchlorates, where our DFT code's match a calculation with all the electrons."}, "notes": ["A Bader charge is not an oxidation state: in a salt it's usually smaller, and in an alloy it also counts how the atoms share the space.", "Our own script averages the atoms' charges, and gives any maximum of the density on a bond between two like atoms of a non-metal or metalloid to those atoms.", "Electrons between the atoms, as in an electride, count as an atom's unless the density has a maximum there.", "The values leave out spin–orbit coupling.", "The remaining notes are on the crystal's structure and ground state.", "r²SCAN puts the magnetic metals Cr, Fe and Co too low in energy beside many of their compounds, so one that has been made can seem unstable, most of all where that element is among its competing phases."], "caution": "Some of these results are doubtful; see the notes after them.", "structure": {"cell": {"a": 9.005}, "sites": [["Sc", "24g", 0, 0.2023, 0.3006], ["Co", "12e", 0.1176, 0, 0.5], ["Bi", "2a", 0, 0, 0]], "relaxed_in": "r²SCAN", "starting_structure": "a calculated one from the Alexandria database"}, "values": {"mean_charges_e": {"Sc": null, "Co": -1.96, "Bi": -2.06}, "mean_basin_volumes_Å3": {"Sc": 13.8, "Co": 24.1, "Bi": 42.7}, "electrons_outside_the_atoms_per_formula_unit": null}, "ground_state": {"method": "r²SCAN", "program": "our DFT code", "energy_above_hull_meV_per_atom": 38, "magnetic_order": "none", "kind_of_order_is_decided_in_this_method": false}, "notes_on_the_results": {"notes": ["The density has maxima away from the nuclei, whose 1.42 electrons per formula unit belong to no atom.", "Some are so faint that a small change of the density could remove them. Sc has +1.27 e with them and about +1.15 without, so its charge is not settled.", "The basins leave out 4% of the cell, where the density is under 0.001 electrons per bohr³ or belongs to no atom.", "The remaining notes are on the crystal's structure and ground state.", "The magnetic order is undecided, since the lowest states are too close to rank with confidence."]}, "run_times": {"this_property": ["Our DFT code, r²SCAN single point with Bader charges (19 atoms, 256 k-points): 69 s on 4 vCPUs (Intel Xeon)."]}}